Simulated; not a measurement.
{"formula": "Ba2GdInSe5", "space_group": "Cmc2_1", "property": "relaxed structure and ground state", "method": {"name": "RPBE", "program": "dft", "in_general": "The crystal is relaxed with density functional theory in a plane-wave PAW code, using RPBE, a GGA functional, with spin. DFT starts from a learned potential's guess (PET-MAD or PET-OMat) where that lies near the starting structure, and from the starting structure too where the guess goes far. A few collinear magnetic orders are tried wherever a moment survives, and the relaxation keeps the starting symmetry unless such an order lowers it. All this is at 0 K, for perfectly ordered crystals, without zero-point energy, spin–orbit coupling, a Hubbard U or long-range dispersion forces."}, "values": {"volume_Å3_per_atom": 32.67, "density_g_per_cm3": 5.32, "formation_energy_eV_per_atom": -1.596, "band_gap_eV": 1.29, "least_direct_gap_eV": 1.29, "magnetic_order": "antiferromagnetic", "net_spin_moment_μB_per_formula_unit": 0.0, "largest_atomic_spin_moment_μB": 6.89}, "structure": {"cell": {"a": 4.373, "b": 19.628, "c": 13.7}, "sites": [["Ba", "4a", 0, 0.119, 0], ["Ba", "4a", 0, 0.1295, 0.3633], ["Gd", "4a", 0, 0.2101, 0.6588], ["In", "4a", 0, 0.4426, 0.2443], ["Se", "4a", 0, 0.0517, 0.6322], ["Se", "4a", 0, 0.2914, 0.0185], ["Se", "4a", 0, 0.312, 0.3079], ["Se", "4a", 0, 0.3533, 0.6778], ["Se", "4a", 0, 0.4975, 0.911]], "relaxed_in": "RPBE", "starting_structure": "a measured one from the Crystallography Open Database", "before_relaxation": {"space_group": "Cmc2_1", "cell": {"a": 4.269, "b": 18.79, "c": 13.269}, "sites": [["Ba", "4a", 0, 0.1166, 0], ["Ba", "4a", 0, 0.1319, 0.3678], ["Gd", "4a", 0, 0.2109, 0.664], ["In", "4a", 0, 0.4485, 0.2447], ["Se", "4a", 0, 0.0491, 0.6321], ["Se", "4a", 0, 0.2909, 0.0217], ["Se", "4a", 0, 0.3138, 0.314], ["Se", "4a", 0, 0.3581, 0.6814], ["Se", "4a", 0, 0.495, 0.9157]]}}, "measured": ["Measured at 153 K: a = 4.269 Å, b = 18.790 Å and c = 13.269 Å (Yin et al., Inorganic Chemistry, 2012; COD 4329521). The relaxed volume is 10.5% larger. In the measured cell, the relaxed fractional coordinates put every atom within 0.12 Å of its measured place."], "notes_on_the_results": {"notes": ["Relaxed Ba₂GdInSe₅: space group Cmc2_1, 18 atoms in the primitive cell, 32.67 Å³ per atom, 5.32 g/cm³", "Neighbours: Ba1 and Ba2 have 8 Se at 3.32 to 3.99 Å [more Se from 4.76 Å]. Gd has 6 Se at 2.82 to 3.13 Å [GdSe₆ octahedron, uneven bonds, angles 84 to 97°]. In has 4 Se (1 at 2.57, 2 at 2.67 and 1 at 2.71 Å) [InSe₄, with angles of 98, 103, 110 and 119°]. Se1 has 2 In at 2.67 Å (110° apart), 1 Gd at 3.13 Å and 2 Ba at 3.81 and 3.99 Å. Se2 has 2 Gd at 2.91 Å (97° apart) and 3 Ba (1 at 3.39 and 2 at 3.42 Å). Se3 has 1 In at 2.71 Å, 2 Gd at 3.02 Å and 3 Ba (1 at 3.66 and 2 at 3.68 Å). Se4 has 1 Gd at 2.82 Å and 4 Ba (2 at 3.32 and 2 at 3.37 Å). Se5 has 1 In at 2.57 Å and 4 Ba (2 at 3.38 and 2 at 3.46 Å). The shortest Gd–In distance is 3.89 Å.", "Formation energy: −1.596 eV per atom, from bcc Ba (space group Im-3m), ferromagnetic hcp Gd (space group P6_3/mmc), tetragonal In (space group I4/mmm) and trigonal Se (space group P3_121).", "Magnetism: antiferromagnetic, with no net moment. Spins are opposed in all of the Gd–Gd pairs at 4.37 Å. The spins form (110) layers 1.8 to 2.5 Å apart, two up and two down. The moments within atomic spheres, whose radii are about 0.4 of each atom's shortest bond and so grow with it, are Gd ±6.89 μB.", "This is the lowest state found from seven collinear starts. On the structure relaxed from parallel spins, rougher runs with fewer k-points give the states these energies in meV per Gd, by the share of Gd–Gd pairs that are opposed: this order (all at 4.37 Å, half at 7.36 Å and half at 10.05 Å), −1.9; none at 4.37 Å, all at 7.36 Å and none at 10.05 Å, −0.2; none at 4.37 Å, half at 7.36 Å and all at 10.05 Å, −0.2; none at 4.37 Å, all at 7.36 Å and all at 10.05 Å, −0.1; parallel, 0. With the full k-points, and relaxed only where that promised a gain, this state lies 1.8 meV per Gd below parallel spins. Relaxing this order promised next to no gain, so its structure is the one to which the parallel start relaxed. The list leaves out further states, from −0.1 up.", "Band gap (RPBE): 1.29 eV, direct. That is in the zone of the magnetic cell, which is twice as large as the crystal's primitive cell and folds its bands."]}, "run_times": {"this_calculation": ["RPBE single point, 9 runs (spin-polarised): from 16 s (18 atoms, 10 k-points, light settings) to 47 s (36 atoms, 10 k-points, light settings) on 4 vCPUs, summing to 4.9 min.", "RPBE single point, 4 runs (spin-polarised): from 23 s (36 atoms, 12 k-points, light settings) to 42 s (36 atoms, 40 k-points) on 16 vCPUs, summing to 2.1 min.", "RPBE relaxation (18 atoms, 20 k-points, spin-polarised, 8 steps): 23 s on 16 vCPUs (AMD EPYC).", "RPBE single point with band energies, 2 runs (36 atoms, 40 k-points, spin-polarised): 69 s (bands at 5 k-points) and 3.3 min (bands at 34 k-points) on 16 vCPUs.", "Together these used 2.2 vCPU-hours."]}}